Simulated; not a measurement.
{"formula": "Ni2FePdO6", "space_group": "R3", "property": "surface energy and work function", "of": {"face": "(1 0 -1 1)", "terminations": ["Ni, with O at 0.33 Å beneath it as cut", "O, with Fe at 0.42 Å, O at 0.80 Å and O at 1.25 Å beneath it as cut"]}, "method": {"name": "r²SCAN on a slab", "program": "dft", "known_error": "In our r²SCAN tests on four faces of Fe and Ni, work functions were 0.25 to 1.0 eV too low, and Fe's mean surface energy matched measurement; other magnets' are untested."}, "notes": ["The slab was started in the crystal's magnetic order, and no other was tried at the face.", "The surface stress is rough: in our test on one face of a metal, it went from 0.8 to 1.9 N/m with the mesh and the thickness.", "The moments are sizes, for each element's outermost atoms, however deep those lie. Each is within a sphere whose radius is about 0.4 of its atom's shortest bond, so a change in that bond at the face changes the value by that alone.", "The cut breaks 16.8 Ni–O (1.94 to 2.05 Å) and 8.4 Fe–O (1.91 to 2.01 Å) bonds per nm², for the two new faces together.", "The slab's two sides differ, so its energy and stress are their means, and any pair of numbers is in the order of the terminations.", "In r²SCAN+U (U = 2.4 eV on Ni and 2.5 eV on Fe) the crystal is a metal. Here it's relaxed and cut without the U, which our slabs keep only for closed shells, or for magnets with a clear gap. The slab's d or f electrons may still have settled in other orbitals than the crystal's, which isn't checked directly.", "The slab's atoms weren't shaken in DFT, so any distortion that orders the orbitals at the face may have been missed. In our tests with a U on six faces whose ions have a choice of orbitals, shaking lowered two surface energies, by 12 and 23%.", "The slab is bare and stoichiometric. A learned potential (PET-OMat) chose its cut and starting positions, from which r²SCAN relaxed it, with its middle held. A reconstruction may have been missed, and no other thickness was tried.", "The remaining notes are on the crystal's structure and ground state.", "Without a U, r²SCAN can turn an insulating oxide or halide with moments into a metal.", "r²SCAN can give a metal moments that are too large, or that the real one lacks, and can choose the wrong order."], "caution": "The crystal's structure or ground state is in some doubt; see the notes after the results.", "values": {"mean_surface_energy_J_per_m2": 1.42, "work_function_eV": [4.74, 6.45], "mean_tensile_surface_stress_averaged_over_directions_N_per_m": -0.5, "outer_atoms_move_out_from_slab_middle_A": [{"Ni": -0.34}, {"O": -0.05}], "moment_within_spheres_of_topmost_atoms_μB": [{"Ni": 1.4, "Fe": 3.61}, {"Ni": 1.53, "Fe": 2.76}], "their_moment_within_spheres_in_the_crystal_μB": [{"Ni": 1.55, "Fe": 3.31}, {"Ni": 1.59, "Fe": 3.31}]}, "structure": {"cell": {"a": 5.002, "c": 13.613}, "sites": [["Ni", "3a", 0, 0, 0], ["Ni", "3a", 0, 0, 0.2919], ["Fe", "3a", 0, 0, 0.4934], ["Pd", "3a", 0, 0, 0.7993], ["O", "9b", -0.0023, 0.2987, 0.3951], ["O", "9b", 0.0274, 0.6788, 0.5602]], "relaxed_in": "r²SCAN", "starting_structure": "a calculated one, made by putting other elements into a structure from the Materials Project or the Crystallography Open Database and relaxing it with the learned potential PET-OMat", "slab": {"atoms": 30, "thickness_A": 12.4, "surface_cell": {"a": 5.0, "b": 5.38, "gamma": 117.7}}}, "ground_state": {"method": "r²SCAN", "program": "dft", "energy_above_hull_meV_per_atom": 40, "magnetic_order": "ferrimagnetic"}, "notes_on_the_results": {"notes": ["The remaining notes are on the crystal's structure and ground state.", "The Fe ions lie on a symmetry axis and, by a rough count from the net moment, may have their d level partly filled, and no run started from a Jahn–Teller distortion that alternates from ion to ion. So r²SCAN could have missed a gap that needs such a distortion, or an order of the orbitals or charges."]}, "run_times": {"this_property": ["The learned potential PET-OMat, first guess at the structure, which DFT may not use (10 atoms): 6 s on 4 vCPUs (Intel Xeon).", "The learned potential PET-OMat, screening and relaxations of candidate slabs, 3 runs (at most 96 atoms): from 73 s (1 face) to 2.6 min (14 faces) on 16 vCPUs (AMD EPYC), summing to 5.2 min.", "r²SCAN relaxation in a fixed cell, 3 runs (30 atoms, spin-polarised, cell with vacuum): from 67 s (64 k-points, 5 steps) to 5.5 min (56 k-points, 8 steps) on 16 vCPUs (Intel Xeon), summing to 10 min.", "r²SCAN single point, 6 runs (spin-polarised): from 85 s (10 atoms, 2,178 k-points) to 4.9 min (30 atoms, 121 k-points, cell with vacuum) on 16 vCPUs, summing to 20 min.", "Together these used 9.3 vCPU-hours.", "These runs were for 3 cuts of its faces together."]}}